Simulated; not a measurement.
{"formula": "WCo6Al5", "space_group": "Cmmm", "property": "altermagnetism and spin splitting", "method": {"name": "r²SCAN", "program": "dft", "known_error": "Its classing of a given order agreed with a second analysis for all 137 antiferromagnets in our tests, so it is as sure as the calculated order and structure."}, "notes": ["The values leave out spin–orbit coupling.", "The remaining notes are on the crystal's structure and ground state.", "r²SCAN puts the magnetic metals Cr, Fe and Co too low in energy beside many of their compounds, so one that has been made can seem unstable, most of all where that element is among its competing phases.", "r²SCAN can give a metal moments that are too large, or that the real one lacks, and can choose the wrong order."], "caution": "The crystal's structure or ground state is in some doubt; see the notes after the results.", "values": {"is_altermagnet": false, "largest_spin_moment_within_a_sphere_μB": 1.05}, "structure": {"cell": {"a": 4.093, "b": 12.268, "c": 5.687}, "sites": [["W", "2a", 0, 0, 0], ["Co", "4l", 0, 0.5, 0.244], ["Co", "8n", 0, 0.1658, 0.2489], ["Al", "2d", 0, 0, 0.5], ["Al", "4i", 0, 0.3306, 0], ["Al", "4j", 0, 0.3334, 0.5]], "relaxed_in": "r²SCAN", "starting_structure": "a calculated one from the Alexandria database"}, "ground_state": {"method": "r²SCAN", "program": "dft", "energy_above_hull_meV_per_atom": 25, "magnetic_order": "antiferromagnetic", "kind_of_order_is_decided_in_this_method": false}, "notes_on_the_results": {"notes": ["In the calculated order, spins are opposed in all of the Co1–Co1 pairs at 2.78 Å and in all of the Co2–Co2 pairs at 2.83 Å. An element's sites are numbered as they come in the structure. The real crystal's pattern can be another.", "It isn't an altermagnet, since a translation takes one spin's atoms to the other's, which makes the two spins' bands the same at every k-point. None of the orders that were searched is one.", "The remaining notes are on the crystal's structure and ground state.", "The magnetic order is undecided, since the lowest states are too close to rank with confidence."]}}